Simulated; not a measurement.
{"formula": "Fr2ZnFe(CN)6", "space_group": "Fm-3m", "property": "refractive index and optical absorption", "method": {"name": "r²SCAN by independent particles, moved to HSE06's gap, without excitons, local fields, phonons or spin–orbit coupling", "program": "dft"}, "notes": ["The onsets share the error of HSE06's gap. In our tests on eight compounds of Cr, Fe, Co or Ni without moments, HSE06's gap was always wider than the measured one, by 0.5 to 2.3 eV, about as much as it lay above plain r²SCAN's.", "The remaining notes are on the crystal's structure and ground state.", "Nearly all the compounds of Fr from which the hull is built are copies of like elements' compounds, so a missing competing phase is likelier than usual.", "The gap in r²SCAN is typically 20 to 30% too narrow, by our tests."], "caution": "Some of these results are doubtful; see the notes after them.", "structure": {"cell": {"a": 10.373}, "sites": [["Fr", "8c", 0.25, 0.25, 0.25], ["Zn", "4a", 0, 0, 0], ["Fe", "4b", 0.5, 0.5, 0.5], ["C", "24e", 0.3185, 0, 0], ["N", "24e", 0.2059, 0, 0]], "relaxed_in": "r²SCAN", "starting_structure": "a guess, made by putting other elements into another crystal's structure, with its cell estimated from like compounds, by learned potentials and a fit to DFT's volumes"}, "values": {"refractive_index_at_long_wavelengths": 1.78, "electronic_permittivity": 3.18, "refractive_index_at_589_nm": 1.81, "abbe_number": 41, "onset_of_direct_absorption_at_1_per_μm_eV": 6.04, "onset_above_band_gap_eV": 0.32, "onset_of_direct_absorption_at_10_per_μm_eV": 6.24, "direct_absorption_at_589_nm_per_μm": 0, "efficiency_of_an_ideal_solar_cell_0.5_μm_thick_by_direct_absorption_percent": 0.0}, "ground_state": {"method": "r²SCAN", "program": "dft", "energy_above_hull_meV_per_atom": 0, "magnetic_order": "none"}, "notes_on_the_results": {"notes": ["The shift to HSE06's gap, of 1.32 eV, is probably set by d or f levels. It would then be false for the other transitions, and this spectrum far from the real one.", "Every transition is moved up by 1.32 eV, which makes the least direct gap 6.03 eV, as in HSE06. The band gap in HSE06 is 5.72 eV, and without phonons nothing is absorbed between the two.", "The transition across r²SCAN's least direct gap, at X, is forbidden or nearly so: its Kane energy 2|p|²/m is under 0.01 eV. The first transition at that point whose mean Kane energy is 1 eV or more lies 0.49 eV higher.", "Up to 13 eV, the mean ε₂, smoothed by 0.1 eV, has peaks of 3.8 at 6.6 eV, 3.8 at 7.8 eV and 6.6 at 9.3 eV.", "If this gap lies between the filled and the empty d levels of Fe, HSE06 may overstate it, since in pyrite it sets such levels over 1 eV farther apart than GW does (Zhang and Jiang, 2021, Front. Chem. 9, 747972). The onsets would then be too high, and the index too low."], "on_the_method": {"known_error": "In our test on pyrite, in which so large a shift was set by d levels, this method put the edge of absorption over 1 eV too high."}}, "run_times": {"this_property": ["HSE06 single point with band energies (16 atoms, 3×3×3 k-mesh, bands at 4 k-points): 12 s on 16 vCPUs (Intel Xeon).", "r²SCAN single point with independent-particle optics, 2 runs (16 atoms, 4×4×4 k-mesh): 13 s (1 k-point for the optics, 39 empty bands) and 2.2 min (61 empty bands, k·p interpolation between the k-points) on 4 vCPUs (Intel Xeon).", "Together these used 13 vCPU-minutes."]}}